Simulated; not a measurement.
{"formula": "NaTbSe2", "space_group": "R-3m", "property": "electric field gradients and quadrupole couplings", "method": {"name": "r²SCAN+rVV10", "program": "our DFT code", "known_error": "In our tests on 74 crystals, 83 quadrupole couplings of various elements lay typically 10% from the measured ones, and within 25% four times in five, though small ones can be far off."}, "notes": ["The gradients are for atoms at rest. Vzz is the tensor's principal value of largest size. A coupling is the size of eQVzz/h, for the isotope's tabulated quadrupole moment Q (Stone, IAEA, INDC(NDS)-0833, 2021).", "Any hyperfine field from the 4f moments of Tb is left out.", "The remaining notes are on the crystal's structure and ground state.", "Tb is calculated as trivalent, with its 4f electrons held in the core, so their moment and levels are left out. Its PAW file is pslibrary's, regenerated with an added f projector that was set by agreement with VASP.", "The gap in r²SCAN+rVV10 is usually too narrow, but the 4f levels that are left out, above all Pr's and Tb's, can really lie inside a wide gap, and make the real one narrower still."], "structure": {"cell": {"a": 4.122, "c": 20.594}, "sites": [["Na", "3a", 0, 0, 0], ["Tb", "3b", 0, 0, 0.5], ["Se", "6c", 0, 0, 0.2446]], "relaxed_in": "r²SCAN+rVV10", "starting_structure": "a calculated one from the Materials Project"}, "values": {"sites": {"Na": {"Vzz_1e21_V_per_m2": -0.083, "asymmetry": 0.0, "Vzz_axis": "along c", "isotope": "23Na", "quadrupole_coupling_size_MHz": 0.21, "highest_NQR_line_MHz": 0.105}, "Tb": {"Vzz_1e21_V_per_m2": null}, "Se": {"Vzz_1e21_V_per_m2": 0.0}}}, "ground_state": {"method": "r²SCAN+rVV10", "program": "our DFT code", "energy_above_hull_meV_per_atom": 0, "magnetic_order_without_4f_moments": "none"}, "notes_on_the_results": {"notes": ["In 10²¹ V/m², Vzz comes out as +1.38 (asymmetry 0.00) at Tb. That isn't given as a value, since the 4f electrons are frozen as a round shell, which leaves out their own gradient.", "At Se, Vzz is under 0.005 in size, and is counted as zero."]}, "run_times": {"this_property": ["Our DFT code, r²SCAN+rVV10 single point with electric field gradients (4 atoms, 392 k-points): 8 s on 4 vCPUs (AMD EPYC)."]}}